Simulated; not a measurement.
{"formula": "Ag3CdCl6", "space_group": "P2_1/c", "property": "relaxed structure and formation energy", "method": {"name": "r²SCAN", "program": "dft", "known_error": "On oxides and halides in our tests, it missed measured formation enthalpies by 0.07 eV per atom and volumes by 1% on average. Its competing phases and elements may have used any of our builds. Put on one zero, their energies agreed within 0.13 meV per atom in nine of ten, but about one magnetic run in fifty ended in another state."}, "notes": ["A learned potential took the relaxation's first steps, and DFT finished it. No distortion of lower symmetry was looked for, except any that an order of spins or orbitals brings, so the crystal may be unstable against one.", "The hull is built from a list of measured and predicted phases of these elements, in the same method. Most of those were relaxed by a learned potential and then loosely by DFT, which in a few left the potential's cell as it was.", "In our tests the cohesive energies of 22 transition metals missed by 0.4 eV per atom on average, and a compound carries its elements' errors in proportion.", "The states at the Fermi level are averaged over about 0.1 eV.", "A label such as Ag1 counts that element's sites, in the structure's order.", "The formation energy is relative to fcc Ag, hcp Cd and Cl₂ molecules.", "Our list of phases has no other structure of this formula, so none was compared.", "Without a U, r²SCAN can turn an insulating oxide or halide with moments into a metal.", "r²SCAN can give a metal moments that are too large, or that the real one lacks, and can choose the wrong order."], "caution": "Some of these results are doubtful; see the notes after them.", "values": {"formation_energy_eV_per_atom": -0.812, "energy_above_hull_meV_per_atom": 39, "cohesive_energy_eV_per_atom": 2.56, "band_gap_eV": 0.0, "states_at_fermi_level_per_eV_per_atom": 0.47, "unenhanced_sommerfeld_coefficient_mJ_per_K2_per_mol_of_atoms": 1.12, "density_g_per_cm3": 4.67, "volume_Å3_per_atom": 23.06, "magnetic_order": "ferromagnetic", "kind_of_order_is_decided_in_this_method": false, "net_moment_μB_per_formula_unit": 0.88, "dimensions_of_bonding": 3, "is_polar": false, "nearest_neighbours_Å": {"Ag–Cl": 2.55, "Cd–Cl": 2.59}, "neighbours": {"Ag1": "6 Cl (2 at 2.55, 2 at 2.59 and 2 at 3.09 Å) [AgCl₆ octahedron, uneven bonds, angles 81 to 99°]", "Ag2": "7 Cl (4 at 2.58 to 2.67 and 3 at 3.06 to 3.33 Å)", "Cd": "6 Cl (2 at 2.59, 2 at 2.65 and 2 at 2.67 Å) [CdCl₆ octahedron, angles 86 to 94°]", "Cl1": "3 Ag (1 at 2.58, 1 at 2.64 and 1 at 3.09 Å) and 1 Cd at 2.67 Å", "Cl2": "4 Ag (2 at 2.55 to 2.60 and 2 at 3.24 to 3.33 Å) and 1 Cd at 2.59 Å", "Cl3": "3 Ag (1 at 2.59, 1 at 2.67 and 1 at 3.06 Å) and 1 Cd at 2.65 Å"}, "shortest_distances_of_other_pairs_Å": {"Ag–Ag": 3.45, "Ag–Cd": 3.83}, "lowest_mixture_of_other_formulas": [{"formula": "Ag3Cl4", "space_group": "P-1", "share_of_atoms": 0.7, "formation_energy_eV_per_atom": -0.626, "structure_is_by_analogy": true}, {"formula": "CdCl2", "space_group": "R-3m", "share_of_atoms": 0.3, "formation_energy_eV_per_atom": -1.378, "structure_is_from": "the Materials Project"}], "energy_above_that_mixture_meV_per_atom": 39}, "structure": {"cell": {"a": 6.412, "b": 6.844, "c": 12.344, "beta": 121.66}, "sites": [["Ag", "2a", 0, 0, 0], ["Ag", "4e", 0.23, 0.1082, 0.706], ["Cd", "2d", 0.5, 0, 0.5], ["Cl", "4e", 0.1069, 0.0747, 0.2712], ["Cl", "4e", 0.2454, 0.6836, 0.0757], ["Cl", "4e", 0.4146, 0.1818, 0.0937]], "relaxed_in": "r²SCAN", "before_relaxation": {"source": "a calculated one from the Alexandria database", "space_group": "P2_1/c", "cell": {"a": 6.552, "b": 6.942, "c": 12.425, "beta": 118.9}, "sites": [["Ag", "2a", 0, 0, 0], ["Ag", "4e", 0.1838, 0.1124, 0.6836], ["Cd", "2d", 0.5, 0, 0.5], ["Cl", "4e", 0.1061, 0.077, 0.2729], ["Cl", "4e", 0.2454, 0.6858, 0.0749], ["Cl", "4e", 0.4078, 0.1954, 0.0962]]}}, "notes_on_the_results": {"notes": ["Through its 6 Cl, Ag1 shares faces with 2 Ag, edges with 2 Ag, and corners with 4 Ag (Ag–Cl–Ag 108 to 132°) and 6 Cd. Through its 7 Cl, Ag2 shares a face with 1 Ag, edges with 4 Ag and 3 Cd, and corners with 6 Ag and 1 Cd. Through its 6 Cl, Cd shares edges with 6 Ag, and corners with 8 Ag.", "Without a learned potential's first steps, DFT ends in a similar structure, which isn't clearly lower.", "The magnetic order is undecided, since the lowest states are too close to rank with confidence."]}, "run_times": {"relaxation_and_ground_state": ["The learned potential PET-MAD, first guess at the structure, which DFT may not use (20 atoms): 20 s on 4 vCPUs (AMD EPYC).", "r²SCAN single point, 5 runs (20 atoms): from 20 s (36 k-points, light settings) to 44 s (24 k-points, spin-polarised) on 4 vCPUs (Intel Xeon), summing to 2.8 min.", "r²SCAN single point, 32 runs: from 11 s (20 atoms, 36 k-points, spin-polarised, light settings) to 88 s (20 atoms, 192 k-points, spin-polarised) on 16 vCPUs (Intel Xeon), summing to 17 min.", "r²SCAN relaxation, 5 runs (20 atoms): from 62 s (36 k-points, spin-polarised, 6 steps) to 2.0 min (90 k-points, spin-polarised, 11 steps) on 16 vCPUs (Intel Xeon), summing to 7.0 min.", "r²SCAN single point with band energies, 2 runs (20 atoms, 192 k-points, spin-polarised): 29 s (bands at 20 k-points) and 2.3 min (bands at 164 k-points) on 16 vCPUs.", "Together these used 7.5 vCPU-hours."]}}